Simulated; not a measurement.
{"formula": "Tb10Mn13C18", "space_group": "I-43m", "property": "Bader charges", "method": {"name": "r²SCAN, with Bader's analysis of the density", "program": "our DFT code", "known_error": "In our tests on ten compounds of lanthanides with 4f in the core, our DFT code's charge on the lanthanide was 0.03 to 0.08 e higher than VASP's, and no other element's differed by more."}, "notes": ["Sites are numbered by element in the order of the structure's list, and are given only where an element's atoms differ by 0.05 e or more.", "A range is over the atoms of one site, which the magnetic order or its distortion makes unlike.", "A Bader charge is not an oxidation state: in a salt it's usually smaller, and in an alloy it also counts how the atoms share the space.", "Our own script averages the atoms' charges, and gives any maximum of the density on a bond between two like atoms of a non-metal or metalloid to those atoms.", "Electrons between the atoms, as in an electride, count as an atom's unless the density has a maximum there.", "The remaining notes are on the crystal's structure and ground state.", "Tb is calculated as trivalent, with its 4f electrons held in the core, so their moment and levels are left out. Its PAW file is pslibrary's, regenerated with an added f projector that was set by agreement with VASP.", "r²SCAN can give a metal moments that are too large, or that the real one lacks, and can choose the wrong order."], "caution": "The crystal's structure or ground state is in some doubt; see the notes after the results.", "structure": {"cell": {"a": 10.191}, "sites": [["Tb", "8c", 0.205, 0.205, 0.205], ["Tb", "12d", 0.25, 0.5, 0], ["Mn", "2a", 0, 0, 0], ["Mn", "24g", 0.0781, 0.0781, 0.7377], ["C", "12e", 0.4318, 0, 0], ["C", "24g", 0.2433, 0.2433, 0.4612]], "relaxed_in": "r²SCAN", "starting_structure": "a calculated one from the Materials Project"}, "values": {"mean_charges_e": {"Tb": 1.76, "Mn": 0.59, "C": -1.41}, "charges_of_unlike_sites_e": {"Mn1": 0.49, "Mn2": {"from": 0.57, "to": 0.64}, "C1": -1.07, "C2": -1.57}, "mean_basin_volumes_Å3": {"Tb": 14.8, "Mn": 11.4, "C": 12.9}}, "ground_state": {"method": "r²SCAN", "program": "our DFT code", "energy_above_hull_meV_per_atom": 0, "magnetic_order_without_4f_moments": "ferrimagnetic", "kind_of_order_is_decided_in_this_method": false}, "notes_on_the_results": {"notes": ["The remaining notes are on the crystal's structure and ground state.", "The magnetic order is undecided, since most of the net moment is that of Mn spins, alone or in chains or layers, on which the other spins' couplings largely cancel, and no order was obtained that differs only in that these alternate.", "In its magnetic order, a distortion shifts atoms by up to 0.06 Å, which is averaged out in the structure that is given."]}, "run_times": {"this_property": ["Our DFT code, r²SCAN single point with Bader charges (41 atoms, 6×6×6 k-mesh, spin-polarised): 5.5 min on 16 vCPUs (AMD EPYC)."]}}